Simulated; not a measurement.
{"material": "amorphous SiO₂/largely crystalline HfO₂ with an oxide layer of 75% Mo and 25% V", "family": "dipole layers between amorphous silica and largely crystalline hafnia", "design": {"dopant": "V", "codopant": "Mo", "share": 75}, "added_cations_1e14_per_cm2": {"Mo": 5.44, "V": 1.81}, "method": "Learned potentials made this structure. NEP89 quenched the two films, and PET-MAD relaxed them, and then, with every mass set to 25 u, melted the middle of the stack at 5000 K, held it at 3200 K for 4.5 ps, cooled it to 1400 K in 9 ps and then to 100 K, and relaxed it. r²SCAN at 500 eV (PAW, Γ point, dipole correction) then relaxed it for up to 12 steps, towards 0.12 eV/Å. Atoms tagged 0 stayed where the potentials put them, and those tagged 2 moved as one body. The undoped stacks' and crystalline oxides' values were calculated beforehand in the DFT code, with the same PAW files. A threshold shift is the vacuum step of a blank, which is the same stack with a layer of HfO₂, less this stack's.", "check_against_measurements": "This method missed its check: for six elements, differences between mean shifts were 0.32 V off, where 0.25 was allowed and predicting no change gives 0.44. That supports a large change's direction, and not its size. The other quantities are unchecked. No measured shift was compared for Mo. No measured shift was compared for V.", "limits": "There is no silicon channel, gate metal or fixed charge, and the layer was put at the interface by hand. The potentials have no explicit long-range electrostatics. PET-MAD's energies favour large dipoles more than r²SCAN's do, so it probably exaggerates differences between layers. The slab's free faces can set its gap. The melt's height is fixed by an assumed volume for each oxide, which the added thickness mostly repeats.", "note": "This is one small glass. Its step scatters from glass to glass by 0.6 to 1.2 V, depending on the layer, so only the mean of many is a prediction. A state's shares are as the DFT code divides it among the atoms, and another division would give other shares.", "zero_of_the_shifts": "The blank only adds HfO₂ to HfO₂, which should shift nothing, yet its vacuum step lies 0.26 ± 0.05 V from that of the stack with no layer, for an unknown cause. So the zero of these shifts is unsure by about that much, and those from the blank were mostly more negative than the measured ones. This layer's mean shift is negative from the blank and positive from the stack with no layer, so the calculation doesn't show which way it moves a threshold.", "threshold_shift_of_all_cells_V": {"mean": -0.216, "standard_error": 0.086, "cells": 121, "mean_from_the_stack_with_no_layer": 0.033}, "left_out_of_the_mean_because": "the gap was under 0.2 eV", "r2SCAN": {"vacuum_step_hafnia_less_silica_eV": -2.722, "slab_gap_eV": 0.046, "highest_filled_state_shares": {"Si": 0.05, "O": 0.93, "Hf": 0.0, "Mo": 0.02, "V": 0.0}, "lowest_empty_state_shares": {"Si": 0.0, "O": 0.39, "Hf": 0.02, "Mo": 0.57, "V": 0.02}, "threshold_shift_V": 0.87, "largest_force_left_eV_per_angstrom": 0.092, "dopants": {"Mo": {"effective_coordination_number": 3.85, "oxygen_bond_angstrom": 1.775, "share_of_its_oxygens_on_Si": 0.05, "share_of_its_oxygens_on_Hf": 0.4}, "V": {"effective_coordination_number": 3.6, "oxygen_bond_angstrom": 1.708, "share_of_its_oxygens_on_Si": 0.0, "share_of_its_oxygens_on_Hf": 0.57}}, "Si_O_Si_bridges": 47, "oxygens_on_one_Si": 2, "O_O_bonds": 0}, "structure_from_the_learned_potentials": {"cell_angstrom": [10.5, 10.5, 31.0], "elements": "Si Si Si O O O O O Si O O O O O O O O O Si O Si O O O Si O O O O O Si O Si O O Si Si O Si Si Si O O O Si O O O Si O O Si O Si Si O O O O O O O O Si O O O Si Si O Si Si Hf O O Hf Hf O Hf O O O O O O Hf O Hf O Hf Hf O O Hf Hf O O O O Hf O O Hf O O O O Hf Hf Hf O Hf O O O O O Hf O O O O O Hf O Hf Hf O Hf O O O Hf O Hf O O O O O Hf O O O O Mo O Mo O V O O O O O Mo O O O V Mo O O O O O O Mo O Mo O O O O O", "tags": "1010001100100101101101001010101101011000111101100110110100011001010110001221222122211212222212121222111211211122111121211121212211112222212111211111111111111111111111111111111", "positions_angstrom": [[4.977, 8.215, 11.549], [5.356, 6.507, 6.096], [5.476, 1.693, 9.434], [4.18, 5.397, 5.935], [1.628, 4.806, 5.864], [1.114, 8.47, 8.03], [4.549, 2.519, 10.482], [4.747, 4.061, 12.538], [8.049, 5.33, 6.308], [6.78, 2.412, 8.761], [0.042, 1.627, 12.686], [6.089, 2.103, 6.244], [2.906, 4.525, 8.16], [1.902, 5.707, 10.552], [0.042, 10.028, 6.232], [8.598, 3.283, 11.973], [6.996, 5.222, 11.535], [6.75, 5.894, 5.503], [3.102, 5.55, 9.43], [5.916, 9.33, 12.294], [1.043, 8.726, 6.438], [5.495, 8.047, 10.015], [2.514, 9.02, 5.879], [9.442, 9.755, 8.564], [0.407, 2.006, 9.662], [4.476, 9.098, 7.782], [3.411, 8.641, 11.462], [7.927, 3.803, 6.817], [1.734, 10.138, 12.693], [8.487, 1.21, 7.013], [8.55, 4.746, 11.278], [1.567, 1.176, 10.522], [0.017, 8.71, 9.188], [9.828, 5.628, 11.874], [3.513, 2.834, 6.223], [1.55, 1.171, 12.133], [9.116, 1.752, 11.82], [0.571, 7.324, 5.778], [4.574, 1.642, 6.596], [4.758, 7.742, 8.616], [4.34, 2.535, 12.102], [9.468, 1.432, 10.293], [6.098, 0.473, 10.31], [5.38, 1.418, 12.677], [0.358, 5.767, 6.217], [0.589, 3.527, 9.976], [0.863, 9.089, 10.5], [5.62, 6.753, 7.679], [9.351, 6.058, 8.743], [5.069, 6.767, 12.292], [8.754, 4.896, 9.691], [4.083, 9.208, 6.202], [4.509, 5.241, 10.231], [0.93, 5.909, 11.83], [9.804, 0.37, 7.436], [9.694, 7.375, 9.592], [4.896, 7.964, 5.477], [0.142, 5.61, 7.838], [4.504, 1.344, 8.2], [7.917, 0.728, 12.3], [1.459, 4.874, 13.091], [0.369, 1.413, 8.14], [4.37, 0.25, 5.778], [5.362, 5.296, 11.637], [9.456, 5.36, 5.482], [1.253, 7.406, 12.415], [3.315, 7.041, 8.783], [1.827, 8.801, 11.762], [6.363, 0.361, 11.914], [8.207, 6.273, 7.629], [3.06, 4.377, 6.536], [7.349, 2.369, 7.225], [4.525, 10.177, 21.37], [9.812, 5.281, 25.466], [6.315, 8.088, 25.522], [8.04, 10.267, 21.353], [1.065, 9.239, 25.091], [9.814, 0.031, 25.468], [8.062, 3.988, 25.096], [10.062, 3.794, 18.352], [1.064, 7.769, 23.7], [1.062, 5.245, 23.509], [2.812, 5.281, 25.462], [6.289, 2.422, 17.985], [8.031, 1.157, 19.882], [2.814, 1.405, 23.992], [9.12, 0.036, 15.315], [8.065, 9.238, 25.095], [6.31, 2.838, 25.523], [6.312, 1.402, 23.997], [1.063, 3.989, 25.09], [8.061, 2.517, 23.709], [6.31, 3.871, 21.637], [2.814, 6.655, 23.992], [8.094, 5.026, 21.437], [4.572, 10.494, 23.51], [6.244, 9.117, 21.679], [2.814, 8.091, 25.518], [4.569, 5.245, 23.511], [4.564, 3.989, 25.093], [2.597, 9.195, 21.187], [4.588, 3.576, 19.822], [1.038, 0.03, 21.428], [8.064, 7.768, 23.706], [9.833, 6.324, 17.885], [4.818, 4.735, 17.319], [8.062, 5.242, 23.512], [2.91, 7.554, 19.895], [9.646, 7.841, 19.423], [3.011, 2.268, 20.015], [4.566, 7.769, 23.704], [9.811, 1.403, 23.995], [2.834, 6.428, 21.819], [9.73, 1.167, 21.861], [5.291, 6.976, 15.496], [6.482, 6.402, 21.826], [8.063, 10.493, 23.513], [6.314, 2.423, 20.158], [6.313, 5.279, 25.469], [9.278, 8.857, 17.627], [2.892, 1.171, 21.829], [10.032, 3.932, 21.168], [1.062, 10.494, 23.508], [9.667, 2.378, 19.887], [9.816, 8.09, 25.518], [6.25, 7.654, 20.206], [4.567, 9.239, 25.093], [1.061, 2.518, 23.701], [1.004, 5.367, 21.406], [3.844, 9.406, 16.467], [6.391, 1.136, 21.851], [2.562, 3.894, 21.255], [6.315, 6.652, 23.996], [4.564, 2.519, 23.703], [9.813, 6.654, 23.994], [6.314, 0.029, 25.471], [2.815, 0.031, 25.461], [9.912, 1.293, 17.81], [2.811, 2.841, 25.516], [8.242, 6.247, 19.744], [4.468, 4.906, 21.388], [7.703, 4.798, 17.076], [9.814, 2.84, 25.52], [9.71, 6.334, 21.958], [10.073, 9.347, 20.806], [0.942, 4.523, 14.796], [7.895, 8.798, 19.893], [8.292, 9.074, 16.16], [4.624, 6.322, 20.023], [8.875, 5.027, 18.316], [5.942, 3.136, 15.412], [1.702, 8.844, 18.427], [3.611, 7.098, 17.684], [4.598, 8.821, 19.746], [8.621, 2.584, 15.883], [3.06, 4.877, 17.637], [8.458, 7.739, 15.167], [4.692, 1.089, 19.984], [2.571, 3.259, 17.974], [6.272, 3.666, 16.863], [9.913, 1.531, 16.104], [6.297, 7.337, 18.065], [1.036, 1.532, 20.015], [2.881, 0.856, 18.277], [0.862, 7.023, 20.178], [1.206, 0.18, 16.124], [7.962, 3.752, 19.73], [5.076, 7.874, 16.891], [2.314, 5.531, 19.086], [2.368, 10.052, 17.287], [2.818, 2.128, 12.601], [0.727, 2.796, 15.3], [10.006, 5.314, 15.03], [6.556, 9.349, 16.468], [2.155, 5.207, 16.014]]}, "structure_after_r2SCAN": {"cell_angstrom": [10.5, 10.5, 31.0], "elements": "Si Si Si O O O O O Si O O O O O O O O O Si O Si O O O Si O O O O O Si O Si O O Si Si O Si Si Si O O O Si O O O Si O O Si O Si Si O O O O O O O O Si O O O Si Si O Si Si Hf O O Hf Hf O Hf O O O O O O Hf O Hf O Hf Hf O O Hf Hf O O O O Hf O O Hf O O O O Hf Hf Hf O Hf O O O O O Hf O O O O O Hf O Hf Hf O Hf O O O Hf O Hf O O O O O Hf O O O O Mo O Mo O V O O O O O Mo O O O V Mo O O O O O O Mo O Mo O O O O O", "tags": "1010001100100101101101001010101101011000111101100110110100011001010110001221222122211212222212121222111211211122111121211121212211112222212111211111111111111111111111111111111", "positions_angstrom": [[4.972, 8.202, 11.55], [5.356, 6.507, 6.096], [5.484, 1.684, 9.428], [4.18, 5.397, 5.935], [1.628, 4.806, 5.864], [1.114, 8.47, 8.03], [4.573, 2.514, 10.488], [4.729, 4.048, 12.553], [8.049, 5.33, 6.308], [6.78, 2.412, 8.761], [0.053, 1.614, 12.751], [6.089, 2.103, 6.244], [2.906, 4.525, 8.16], [1.812, 5.775, 10.429], [0.042, 10.028, 6.232], [8.597, 3.262, 11.955], [6.967, 5.18, 11.53], [6.75, 5.894, 5.503], [3.079, 5.557, 9.406], [5.909, 9.318, 12.3], [1.043, 8.726, 6.438], [5.489, 8.04, 10.021], [2.514, 9.02, 5.879], [9.442, 9.755, 8.564], [0.408, 2.0, 9.668], [4.476, 9.098, 7.782], [3.406, 8.628, 11.482], [7.927, 3.803, 6.817], [1.728, 10.13, 12.69], [8.487, 1.21, 7.013], [8.53, 4.728, 11.267], [1.576, 1.182, 10.53], [0.017, 8.71, 9.188], [9.804, 5.616, 11.878], [3.513, 2.834, 6.223], [1.567, 1.163, 12.132], [9.116, 1.734, 11.84], [0.571, 7.324, 5.778], [4.574, 1.642, 6.596], [4.758, 7.742, 8.616], [4.35, 2.52, 12.098], [9.507, 1.372, 10.337], [6.102, 0.469, 10.316], [5.38, 1.401, 12.687], [0.358, 5.767, 6.217], [0.55, 3.513, 10.009], [0.868, 9.11, 10.488], [5.62, 6.753, 7.679], [9.351, 6.058, 8.743], [5.065, 6.756, 12.293], [8.739, 4.904, 9.689], [4.083, 9.208, 6.202], [4.448, 5.231, 10.262], [0.888, 5.941, 11.727], [9.804, 0.37, 7.436], [9.702, 7.37, 9.603], [4.896, 7.964, 5.477], [0.142, 5.61, 7.838], [4.504, 1.344, 8.2], [7.913, 0.714, 12.316], [1.599, 4.901, 12.881], [0.369, 1.413, 8.14], [4.37, 0.25, 5.778], [5.338, 5.281, 11.637], [9.456, 5.36, 5.482], [1.213, 7.412, 12.384], [3.315, 7.041, 8.783], [1.819, 8.8, 11.747], [6.362, 0.347, 11.916], [8.207, 6.273, 7.629], [3.06, 4.377, 6.536], [7.349, 2.369, 7.225], [4.777, 10.382, 20.947], [10.078, 5.472, 25.04], [6.581, 8.279, 25.096], [8.308, 10.466, 20.936], [1.331, 9.43, 24.664], [10.08, 0.222, 25.041], [8.328, 4.179, 24.669], [10.372, 4.028, 17.983], [1.33, 7.96, 23.274], [1.328, 5.435, 23.082], [3.078, 5.472, 25.036], [6.561, 2.576, 17.569], [8.307, 1.336, 19.452], [3.08, 1.596, 23.566], [9.361, 0.019, 14.868], [8.331, 9.429, 24.669], [6.576, 3.029, 25.096], [6.578, 1.593, 23.571], [1.329, 4.18, 24.664], [8.327, 2.708, 23.282], [6.569, 4.062, 21.203], [3.08, 6.846, 23.566], [8.372, 5.19, 21.019], [4.838, 10.685, 23.083], [6.495, 9.327, 21.282], [3.08, 8.282, 25.091], [4.835, 5.436, 23.084], [4.83, 4.18, 24.666], [2.858, 9.396, 20.776], [4.848, 3.779, 19.386], [1.302, 0.225, 21.001], [8.33, 7.959, 23.28], [10.069, 6.539, 17.473], [5.032, 4.853, 16.813], [8.328, 5.432, 23.086], [3.175, 7.747, 19.481], [9.896, 8.007, 19.058], [3.264, 2.468, 19.56], [4.832, 7.96, 23.278], [10.077, 1.594, 23.569], [3.1, 6.61, 21.41], [10.002, 1.376, 21.432], [5.605, 7.082, 15.141], [6.776, 6.595, 21.42], [8.329, 10.683, 23.086], [6.574, 2.61, 19.724], [6.579, 5.47, 25.043], [9.549, 9.084, 17.304], [3.14, 1.367, 21.398], [10.307, 4.116, 20.736], [1.328, 10.685, 23.082], [9.941, 2.557, 19.439], [10.082, 8.281, 25.092], [6.501, 7.853, 19.831], [4.833, 9.43, 24.667], [1.327, 2.709, 23.275], [1.284, 5.56, 20.961], [4.133, 9.508, 16.049], [6.653, 1.337, 21.42], [2.829, 4.063, 20.85], [6.581, 6.843, 23.57], [4.83, 2.71, 23.277], [10.079, 6.844, 23.568], [6.58, 0.22, 25.045], [3.081, 0.222, 25.035], [10.074, 1.575, 17.223], [3.077, 3.032, 25.09], [8.524, 6.395, 19.328], [4.721, 5.08, 20.974], [7.985, 4.888, 16.667], [10.08, 3.031, 25.093], [9.977, 6.525, 21.519], [10.319, 9.546, 20.422], [1.208, 4.598, 14.604], [8.158, 8.964, 19.522], [8.559, 9.158, 15.819], [4.904, 6.512, 19.641], [9.144, 5.21, 17.902], [6.356, 3.22, 15.007], [2.034, 9.056, 18.022], [3.903, 7.226, 17.339], [4.865, 9.015, 19.341], [9.05, 2.692, 15.035], [3.322, 5.12, 17.328], [8.71, 7.736, 14.955], [4.939, 1.287, 19.554], [2.763, 3.51, 17.662], [6.516, 3.824, 16.451], [10.215, 1.584, 15.502], [6.576, 7.471, 17.702], [1.296, 1.682, 19.537], [3.181, 1.081, 17.761], [1.132, 7.275, 19.793], [1.463, 0.252, 15.672], [8.236, 3.918, 19.307], [5.378, 8.011, 16.502], [2.558, 5.733, 18.823], [2.672, 10.224, 16.838], [2.833, 2.11, 12.607], [1.188, 2.858, 15.058], [10.194, 5.221, 14.852], [6.812, 9.469, 16.077], [2.353, 5.485, 15.762]]}, "run_times": ["melt and quench of 2 cells with the learned potential PET-MAD, 64 runs (175 atoms): 3,344 to 6,126 s each on 4 vCPUs (AMD EPYC, Intel Xeon).", "r²SCAN relaxation, 128 runs (175 atoms): 108 to 1,922 s each on 16 vCPUs (AMD EPYC, Intel Xeon).", "HSE06 single point, 3 runs (175 atoms): 608 to 1,364 s each on 16 vCPUs (AMD EPYC, Intel Xeon)."]}